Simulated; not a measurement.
{"formula": "KBiO3", "space_group": "Pn-3", "property": "core-level shift in X-ray photoemission", "of": {"line": "K 2p", "reference": "potassium, in space group 229"}, "method": {"name": "r²SCAN without spin–orbit coupling, with a core electron taken out of one atom in a supercell of 60 atoms, and the valence electrons relaxed (ΔSCF). Our own script subtracts the reference crystal's result", "program": "VASP 6.6.1, with our DFT code and pydefect 0.10.1 for a charged supercell's images", "known_error": "In our tests on 16 lines of oxides with a gap, 11 shifts were 0.4 to 1.5 eV above the measured ones, by 1.1 on average, and the others, which were Ti's and those of the narrow-gap Bi₂O₂Se, were up to 0.8 below them."}, "notes": ["The hole leaves the supercell charged. The screening part includes a correction of +0.49 eV for its periodic images, with the electrons' permittivity of 4.1 that our DFT code gives in r²SCAN.", "Counted from the valence band's top, as the known error's measurements of such crystals are too, a shift tells as much of that top as of the atom's charge. Counted from the Fermi level, as most spectra are, the line would lie higher by up to that top's real distance from the conduction band. The top is r²SCAN's, whose error differs between kinds of state, so a small shift between two crystals with unlike tops may be the functional's.", "The sites of K are numbered as the structure lists them, and a value without a site is the mean over its atoms.", "A positive shift is a higher binding energy than the reference's. The initial-state part is from the level's depth in the ground state, and the screening part is positive where the hole is screened less well than in the reference. Satellites, vibrations and surfaces are left out.", "The level's depth is from the crystal's own cell, and the screening part from two runs of the supercell with the same settings, with the hole and without. There the hole's atom is a species of its own, and the others may have softer PAW files.", "The reference was calculated at its measured structure.", "The remaining notes are on the crystal's structure and ground state.", "A real form can lie above another if it is made at high pressure or temperature. DFT can also misrank two forms, as r²SCAN puts rutile above anatase, and hcp Co above bcc.", "The gap in r²SCAN is typically 20 to 30% too narrow, by our tests."], "caution": "The crystal's structure or ground state is in some doubt; see the notes after the results.", "values": {"binding_energy_from_the_valence_band_top_eV": 291.01, "binding_energy_shift_eV": -3.59, "initial_state_part_eV": -4.9, "screening_part_eV": 1.32, "binding_energy_from_the_valence_band_top_by_site_eV": {"K1": 290.36, "K2": 291.34}, "binding_energy_shift_by_site_eV": {"K1": -4.25, "K2": -3.26}, "initial_state_part_by_site_eV": {"K1": -5.49, "K2": -4.61}, "screening_part_by_site_eV": {"K1": 1.25, "K2": 1.35}, "counted_from": "the valence band's top", "reference_counted_from": "the Fermi level"}, "structure": {"origin_choice": 2, "cell": {"a": 10.038}, "sites": [["K", "4b", 0, 0, 0], ["K", "8e", 0.4058, 0.4058, 0.4058], ["Bi", "12g", 0.09, 0.75, 0.25], ["O", "12f", 0.6103, 0.25, 0.25], ["O", "24h", 0.0375, 0.086, 0.747]], "relaxed_in": "r²SCAN", "starting_structure": "a calculated one from the Materials Project"}, "ground_state": {"method": "r²SCAN", "program": "our DFT code", "energy_above_hull_meV_per_atom": 6, "magnetic_order": "none"}, "notes_on_the_results": {"notes": ["The remaining notes are on the crystal's structure and ground state.", "The crystal lies 6 meV per atom above another structure of this formula, one built by analogy with a form of KSbO₃, in space group R-3."]}, "run_times": {"this_property": ["Our DFT code, r²SCAN DFPT permittivity and Born charges with their ground state (60 atoms, 32 k-points, further k-points of its own for the field's response): 5.3 min on 16 vCPUs (AMD EPYC).", "pydefect, image-charge correction: 1 s on 4 vCPUs (Intel Xeon).", "Its runs, timed or not, include those on its reference."]}}